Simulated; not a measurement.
{"formula": "Hf2InC", "space_group": "P6_3/mmc", "property": "dilute substitutional solute", "of": {"solute": "Mg"}, "method": {"name": "r²SCAN supercell, relaxed in a fixed cell and corrected for its strain", "program": "dft", "known_error": "In pure non-magnetic metals, plain r²SCAN missed 22 measured heats of solution by 0.13 eV on average and up to 0.5, 32 changes of volume by 0.6 Å³ and up to 3.8, with transition metals' the worst, and 18 bindings with a vacancy by 0.07 eV and up to 0.2, and all three heats at saturation were 0.3 to 0.7 eV too high; no compound was checked."}, "notes": ["One atom of Mg took the place of one of In or Hf or C in a supercell of 72 atoms that repeats every 9.9 Å, and the atoms were relaxed in the fixed cell. Each of three unlike sites was calculated.", "The values leave out spin–orbit coupling."], "structure": {"cell": {"a": 3.314, "c": 14.784}, "sites": [["Hf", "4f", "1/3", "2/3", 0.5824], ["In", "2c", "1/3", "2/3", 0.25], ["C", "2a", 0, 0, 0]], "relaxed_in": "r²SCAN", "starting_structure": "a calculated one from the Materials Project"}, "values": {"replaces": "In", "heat_of_solution_from_its_element_eV": 0.1, "chemical_potential_of_the_replaced_atom_for_that_heat_from_its_element_eV": -0.94, "heat_of_solution_at_saturation_eV": 0.12, "change_of_volume_Å3_per_solute_atom": 2.3}, "ground_state": {"method": "r²SCAN", "program": "dft", "energy_above_hull_meV_per_atom": 0, "magnetic_order": "none"}, "notes_on_the_results": {"notes": ["Its heat of solution on In is 0.10 eV, counted from hcp Mg (space group P6_3/mmc). That is for the growth of the host that favours the solute most, with a chemical potential, counted from the element at 0 K, of −0.94 eV for In, in equilibrium with elemental Hf and solid Hf₅In₂C₃ (structure by analogy). The heat would be 1.36 eV on Hf and 5.86 eV on C, in the growth that favours each. So those differences needn't be site preferences. The Mg prefers the site of In to that of Hf by 2.20 eV where the host is grown poorest in In, the site of In to that of Hf by 0.31 eV where it is poorest in Hf, and the site of In to that of Hf by 1.67 eV where it is poorest in C. At saturation the heat on In is 0.12 eV, with chemical potentials, counted from the elements at 0 K, of −0.01 eV for Mg and −0.94 eV for In, in equilibrium with solid Hf₅In₂C₃ (structure by analogy) and solid MgHf from Alexandria. That heat depends on how stable solid Hf₅In₂C₃ and solid MgHf really are, for which only a predicted structure was used. The higher the heat at saturation, the less dissolves.", "With the Mg on In, relaxing moves the nearest atoms: 6 Hf by 0.01 Å outwards; 6 In by 0.04 Å inwards. The Mg stays on the site, and as nearest neighbours has 6 Hf at 3.14 Å and 6 In at 3.27 Å. By the cell's stress and the host's bulk modulus, each atom of Mg would swell the crystal by 2.3 Å³, or 13% of a mean atom's volume. This state has no moments, and no run started with one on the solute.", "On Hf the Mg would change the volume by +1.7 Å³, and has 3 C at 2.32 Å. On C it would change the volume by +19.3 Å³, and has 6 Hf at 2.55 Å.", "No site between the atoms was calculated. Each cell was relaxed again after the Mg had been pushed 0.3 Å off its place, so that no symmetry could hold it. That gained no more than 0.02 eV. A lower form may still have been missed. Zero-point motion and the entropy of vibrations are left out."]}, "run_times": {"this_property": ["Choice of a supercell: 3 s on 16 vCPUs (AMD EPYC).", "r²SCAN single point, 3 runs (8 atoms, 1,296 k-points): 21 to 22 s each on 4 vCPUs, summing to 65 s.", "r²SCAN single point, 3 runs (72 atoms, 144 k-points): 1.8 to 3.2 min each on 16 vCPUs (AMD EPYC), summing to 8.1 min.", "r²SCAN relaxation in a fixed cell, 9 runs (72 atoms, 18 k-points): from 37 s (4 steps) to 3.2 min (6 steps) on 16 vCPUs (AMD EPYC), summing to 15 min.", "Together these used 6.3 vCPU-hours.", "Its runs, timed or not, include those on the perfect crystal, but not any shared ones behind its elements' energies and its competing phases."]}}